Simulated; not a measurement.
{"formula": "CdC4N2H4Cl2", "space_group": "C2/m", "property": "point defect", "of": {"defect": "F on Cl's site"}, "method": {"name": "HSE06 supercell at one k-point, with the atoms held where r²SCAN+rVV10 left them after a search in PBEsol, and corrected for its size", "program": "VASP 6.6.1, with our DFT code for the band gap and the permittivities, and pydefect 0.10.1 for the correction"}, "notes": ["Charges from +2 to −2 were calculated, in a supercell of 78 atoms whose images lie 9.9 Å apart. There, at one mean-value k-point, away from Γ, VASP relaxed 15 defect structures with PBEsol, and then, with r²SCAN+rVV10, the best at each charge that the defect held. A relaxation stops, often at its first step in the second functional, once it is predicted to gain under 4 meV more in the first or 8 meV in the second, and that gain is counted. One that runs out of steps may have up to 50 meV left. The size correction (after Kumagai and Oba) uses a static permittivity of 4.3 to 5.3 by axis.", "An electron that might trap itself beside it wasn't sought. Only the nearest neighbours are listed, so longer bonds may be left out.", "The remaining notes are on the crystal's structure and ground state.", "The gap in r²SCAN+rVV10 is typically 20 to 30% too narrow, by our tests."], "caution": "Some of these results are doubtful; see the notes after them.", "structure": {"cell": {"a": 11.722, "b": 7.524, "c": 3.725, "beta": 94.37}, "sites": [["Cd", "2a", 0, 0, 0], ["C", "8j", 0.0912, 0.4078, 0.9104], ["N", "4g", 0, 0.3164, 0], ["H", "8j", 0.1647, 0.3332, 0.8348], ["Cl", "4i", 0.1578, 0, 0.537]], "relaxed_in": "r²SCAN+rVV10", "starting_structure": "a measured one from the Crystallography Open Database"}, "values": {"host_band_gap_eV": 3.85, "stable_charges": [0], "further_charges_may_be_stable": true, "transition_levels": []}, "ground_state": {"method": "r²SCAN+rVV10", "program": "our DFT code", "energy_above_hull_meV_per_atom": 196, "magnetic_order": "none"}, "notes_on_the_results": {"notes": ["VASP then ran HSE06 on two of the defect's structures and on the perfect cell, with the atoms held. Those are the states that were stable in r²SCAN or might become so, and the hybrid hasn't tested any other charge. The valence-band top is the perfect cell's highest level, moved by r²SCAN's step from its k-point to the true top, and the gap of 3.8 eV is HSE06's by our DFT code.", "The study in r²SCAN has these doubts. At a charge of +1 no opposite charge draws the hole, and the perfect crystal may trap one about as deeply, as it did in about half of our other such cases. So that charge's energy and levels aren't settled. Whether a charge more positive than 0 is stable isn't known, since that turns on an energy that this method can't give. The hybrid ran only on its structures, so a level beside a charge of +1 isn't settled here either.", "The defect is neutral at every Fermi level, with no level found in the gap. No positive state was found to be stable in the gap (though the crossing (+1/0) lies only 0.37 eV inside the valence band). No negative state was found to be stable in the gap.", "Counting from the valence-band top, the study from r²SCAN+rVV10's energies, in the same gap, has (+1/0) at 0.29 eV. That study's energy at a charge of +1 isn't plain r²SCAN's, whose self-interaction tends to spread a carrier. The trapped hole's energy is taken from its orbital, as calculated in the same structure without that carrier. Not all of that study's levels are settled.", "At a charge of 0, it has 2 Cd at 2.25 Å and 2 H at 2.73 Å, where Cl had 2 Cd at 2.62 Å and 4 H at 2.74 to 2.87 Å (of which 2 H are now 3.25 Å away), and lies 0.5 Å off the site.", "HSE06 often makes so wide a gap too narrow, by a few tenths of an eV or, in the widest, by over 2 eV, so levels may lie further from one edge or both than is given, and one just inside the true gap may be missed."], "on_the_method": {"known_error": "This sort of defect wasn't checked systematically, but donors' levels deeper than 0.1 eV were 0.3 eV from measured ones on average, and anion vacancies' 0.5 eV."}}, "run_times": {"this_property": ["Our DFT code, r²SCAN single point, 2 runs (13 atoms): 7 s (54 k-points) and 14 s (240 k-points) on 4 vCPUs (AMD EPYC).", "Our DFT code, r²SCAN single point with band energies (13 atoms, 54 k-points, bands at 118 k-points): 6 s on 16 vCPUs (AMD EPYC).", "Our DFT code, r²SCAN single point with band energies, 2 runs (13 atoms, 54 k-points): 6 s (bands at 35 k-points) and 6 s (bands at 15 k-points) on 4 vCPUs (AMD EPYC).", "Our DFT code, HSE06 single point with band energies (13 atoms, 54 k-points, bands at 4 k-points): 40 s on 16 vCPUs (Intel Xeon).", "Our DFT code, r²SCAN single point with band energies (13 atoms, 135 k-points, bands at 4 k-points): 11 s on 4 vCPUs (AMD EPYC).", "Our DFT code, r²SCAN DFPT Γ-point phonons, permittivity and Born charges with their ground state (13 atoms, 54 k-points, further k-points of its own for the field's response): 19 s on 16 vCPUs (AMD EPYC).", "pydefect, finite-size charge corrections, 35 runs: 2 to 9 s each on 4 vCPUs, summing to 2.8 min.", "Its runs, timed or not, include those on the perfect crystal, and the semilocal search for the defect's structures."]}}